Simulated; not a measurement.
{"formula": "Hf6RhTe2", "space_group": "P-62m", "property": "Bader charges", "method": {"name": "r²SCAN, with Bader's analysis of the density", "program": "our DFT code", "known_error": "In our tests on over 100 crystals, our DFT code's and VASP's mean charges of an element differed by 0.01 e in the median, and by about 0.3 e at most, in perchlorates, where our DFT code's match a calculation with all the electrons."}, "notes": ["Sites are numbered by element in the order of the structure's list, and are given only where an element's atoms differ by 0.05 e or more.", "A Bader charge is not an oxidation state: in a salt it's usually smaller, and in an alloy it also counts how the atoms share the space.", "Our own script averages the atoms' charges, and gives any maximum of the density on a bond between two like atoms of a non-metal or metalloid to those atoms.", "Electrons between the atoms, as in an electride, count as an atom's unless the density has a maximum there.", "The values leave out spin–orbit coupling."], "values": {"mean_charges_e": {"Hf": 0.97, "Rh": -2.39, "Te": -1.72}, "charges_of_unlike_sites_e": {"Hf1": 0.87, "Hf2": 1.07}, "mean_basin_volumes_Å3": {"Hf": 17.6, "Rh": 24.4, "Te": 28.9}}, "structure": {"cell": {"a": 7.757, "c": 3.609}, "sites": [["Hf", "3f", 0.4041, 0, 0], ["Hf", "3g", 0.7528, 0, 0.5], ["Rh", "1a", 0, 0, 0], ["Te", "2d", "1/3", "2/3", 0.5]], "relaxed_in": "r²SCAN", "starting_structure": "a calculated one from the Alexandria database"}, "ground_state": {"method": "r²SCAN", "program": "our DFT code", "energy_above_hull_meV_per_atom": 24, "magnetic_order": "none"}, "run_times": {"this_property": ["Our DFT code, r²SCAN single point with Bader charges (9 atoms, 686 k-points): 60 s on 4 vCPUs (AMD EPYC)."]}}